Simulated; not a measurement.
{"formula": "ZnSe", "space_group": "F-43m", "property": "lattice thermal conductivity", "of": {"temperature_K": 300}, "method": {"name": "the phonons' Boltzmann equation with three-phonon, four-phonon and isotope scattering, and wave-like tunnelling between branches, on forces from r²SCAN", "program": "The DFT code, phono3py 4.13 and FourPhonon 1.3, with our own scripts for the force constants", "known_error": "In our test of r²SCAN near 300 K on 44 crystals that are bonded in three dimensions, it lay typically 13% above single crystals' measured values and 50% above polycrystals', and one in ten was off by a factor of 2."}, "notes": ["The conductivity is a mean over directions, for the perfect lattice as it is at 0 K, whether or not that survives to this temperature.", "The force constants were fitted to the forces in 76 randomly displaced supercells, with Born charges found by perturbation theory with r²SCAN.", "The strongest bonds set the cubic forces' share, which says little of a loosely held atom.", "The carriers' medians are weighted by the heat that each mode carries, and that of the free path needn't be the product of the other two. These medians follow whichever modes still carry the heat, so more scattering can raise them.", "Branches are counted from the lowest at each wavevector.", "The phonons' mesh has 9,261 wavevectors, and a listed mode's share of the heat is that of all its equivalent wavevectors together. The modes nearest Γ also stand for the longer waves that the mesh misses, so their shares, and those of the lowest frequencies, depend on the mesh. The four-phonon rates are sampled at random, so the lifetime and share of a mode that is scattered mostly that way can be far off.", "Tunnelling between branches is in the conductivity, and is left out of the shares of the heat and of the medians. Tunnelling isn't calculated again for any figure in grains, with one isotope or without four-phonon scattering.", "The grains' walls are taken to scatter every phonon.", "Wavevectors q are in the reciprocal axes of the conventional cell.", "The remaining notes are on the crystal's structure and ground state.", "The gap in r²SCAN is typically 20 to 30% too narrow, by our tests."], "values": {"conductivity_W_per_m_K": 20, "isotopically_pure_conductivity_W_per_m_K": 21, "conductivity_in_100_nm_grains_W_per_m_K": 8.8, "lattice_thermal_diffusivity_mm2_per_s": 11, "isochoric_heat_capacity_MJ_per_m3_K": 1.73, "heat_carriers": {"median_free_path_nm": 120, "median_speed_km_per_s": 2.2, "median_lifetime_ps": 42, "percent_of_heat_capacity_that_carries_half_the_heat": 1.6}, "frequency_below_which_heat_is_carried_cm-1": {"50%": 48, "90%": 103}, "percent_of_heat_by_frequency_cm-1": {"0 to 20": 11, "20 to 40": 30, "40 to 60": 20, "60 to 80": 17, "80 to 100": 10, "100 to 120": 4, "120 to 140": 1, "140 to 160": 1, "over 160": 4}, "percent_of_heat_by_branch": {"1": 29, "2": 32, "3": 37, "4": 1, "5": 0, "6": 1}, "modes_that_carry_the_most_heat": [{"branch": 3, "at": "q = (2/21, 0, 0)", "equivalent_wavevectors": 6, "frequency_cm-1": 23, "speed_km_per_s": 4.2, "lifetime_ps": 460, "percent_of_heat": 4.1}, {"branch": 2, "at": "q = (1/21, 1/21, 1/21)", "equivalent_wavevectors": 8, "frequency_cm-1": 11, "speed_km_per_s": 2.1, "lifetime_ps": 1000, "percent_of_heat": 3.4}, {"branch": 1, "at": "q = (1/21, 1/21, 1/21)", "equivalent_wavevectors": 8, "frequency_cm-1": 11, "speed_km_per_s": 2.1, "lifetime_ps": 1000, "percent_of_heat": 3.4}, {"branch": 3, "at": "q = (2/21, 2/21, 0)", "equivalent_wavevectors": 12, "frequency_cm-1": 36, "speed_km_per_s": 4.4, "lifetime_ps": 200, "percent_of_heat": 3.2}, {"branch": 3, "at": "q = (1/21, 1/21, 1/21)", "equivalent_wavevectors": 8, "frequency_cm-1": 24, "speed_km_per_s": 4.8, "lifetime_ps": 180, "percent_of_heat": 3.1}, {"branch": 3, "at": "q = (1/7, 1/21, 1/21)", "equivalent_wavevectors": 24, "frequency_cm-1": 41, "speed_km_per_s": 4.5, "lifetime_ps": 90, "percent_of_heat": 2.8}, {"branch": 2, "at": "q = (1/7, 1/21, 1/21)", "equivalent_wavevectors": 24, "frequency_cm-1": 23, "speed_km_per_s": 2.4, "lifetime_ps": 200, "percent_of_heat": 1.8}, {"branch": 1, "at": "q = (5/21, 1/7, 1/21)", "equivalent_wavevectors": 48, "frequency_cm-1": 33, "speed_km_per_s": 2.1, "lifetime_ps": 130, "percent_of_heat": 1.7}], "heat_capacity_weighted_anharmonic_linewidth_percent_of_frequency": 0.96, "cubic_forces_at_classical_thermal_displacements_percent_of_harmonic": 22, "four_phonon_percent_of_heat_carrying_phonons_scattering": 16, "tunnelling_percent_of_conductivity": 1}, "measured": ["The measured thermal conductivity of the lattice is 19 W/(m K), at 300 K (quoted by Toher et al., arXiv:1407.7789, 2014).", "Defects scatter too, so a real sample's value tends to lie below a perfect crystal's.", "Measured: thermal conductivity 18 W/(m K) (300 K, CVD material).", "Measured: thermal conductivity 19 W/(m K) (300 K, lattice part)."], "structure": {"cell": {"a": 5.666}, "sites": [["Zn", "4a", 0, 0, 0], ["Se", "4c", 0.25, 0.25, 0.25]], "relaxed_in": "r²SCAN", "starting_structure": "a measured one from the Crystallography Open Database"}, "ground_state": {"method": "r²SCAN", "program": "dft", "energy_above_hull_meV_per_atom": 0, "magnetic_order": "none"}, "notes_on_the_results": {"notes": ["The conductivity would be 22% higher without four-phonon scattering, and 3% lower in the relaxation-time approximation.", "Our own correction for the longest sound waves, which phono3py's mesh samples poorly, gives 9% of the conductivity.", "A separate calculation of its harmonic spectrum, by frozen waves, found no imaginary mode at its own wavevectors."]}, "run_times": {"this_property": ["Drawing of randomly displaced supercells: 1 s on 4 vCPUs (AMD EPYC).", "r²SCAN single point, 74 runs: from 13 s (20 atoms, 12 k-points) to 96 s (32 atoms, 12 k-points) on 4 vCPUs (AMD EPYC), summing to 57 min.", "r²SCAN single point, 6 runs: from 14 s (28 atoms, 18 k-points) to 43 s (30 atoms, 32 k-points) on 16 vCPUs, summing to 2.7 min.", "r²SCAN DFPT permittivity and Born charges with their ground state (2 atoms, 7×7×7 k-mesh, 8×8×8 k-mesh for the field's response in a reduced basis): 30 s on 4 vCPUs (Intel Xeon 6975P-C).", "phono3py and FourPhonon, phonon Boltzmann transport with three-phonon scattering and randomly sampled four-phonon processes, after a fit of force constants to given forces (2 atoms, 9,261 three-phonon q-points): 82 s on 16 vCPUs (AMD EPYC).", "Together these used 4.9 vCPU-hours."]}}